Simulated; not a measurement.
{"formula": "ZnNiSnO4", "space_group": "Imma", "property": "dielectric response", "method": {"name": "r²SCAN+U (U = 2.4 eV on Ni) finite displacements for the vibrations and the Born charges, by forces and Berry phases, and PBEsol+U (U = 6.2 eV on Ni) perturbation theory for the electronic permittivity, at 0 K, in its magnetic order", "program": "dft", "known_error": "In our tests on magnetic insulators, nearly all with a U, PBEsol's electronic permittivity on its own structures was typically 17% above the measured one (17 crystals, whose mean errors ran from 5 to 40%), and in CrN, where it stood in as it does here, both permittivities were about 35% above those of one measured film."}, "notes": ["The indices and the reflectance, at normal incidence, hold well below the gap and above the vibrations, and the polarisability is by Clausius and Mossotti's relation. A single permittivity is a mean over directions, and the single index and the reflectance follow from the mean electronic permittivity. The principal indices are listed lowest first, and the birefringence is their spread.", "Tensors have x along a and y in the plane of a and b, and a Born tensor is that of the atom at its site's listed position, with a row for each direction of the field. An element's sites are numbered in the structure's order.", "The listed frequencies are harmonic, at Γ and transverse, with each degenerate set given once. Stability away from Γ wasn't calculated.", "The values leave out spin–orbit coupling.", "The remaining notes are on the crystal's structure and ground state.", "In our tests on oxides of divalent Mn or Ni, the gap in r²SCAN with a U was mostly too narrow, by up to 1.8 eV.", "r²SCAN+U can choose the wrong magnetic order, or give one to a crystal that really has none."], "caution": "Some of these results are doubtful; see the notes after them.", "values": {"static_permittivity": 10.1, "electronic_permittivity": 4.57, "ionic_permittivity": 5.52, "refractive_index": 2.14, "principal_refractive_indices": [2.103, 2.138, 2.169], "birefringence": 0.066, "reflectance_below_the_gap": 0.131, "electronic_polarisability_Å3_per_formula_unit": 10.3, "static_permittivity_tensor": [[10.5, 0, 0], [0, 10.2, 0], [0, 0, 9.53]], "electronic_permittivity_tensor": [[4.42, 0, 0], [0, 4.71, 0], [0, 0, 4.57]], "born_charges_e": [{"site": "Zn", "mean": 2.31, "tensor": [[2.37, 0, 0], [0, 2.26, 0], [0, 0, 2.31]]}, {"site": "Ni", "mean": 1.91, "tensor": [[2.05, 0, 0.39], [0, 1.87, 0], [0.45, 0, 1.82]]}, {"site": "Sn", "mean": 3.81, "tensor": [[3.25, 0, 0], [0, 4.41, 0.34], [0, 0.29, 3.78]]}, {"site": "O1", "mean": -1.94, "tensor": [[-1.69, 0, 0], [0, -2.16, 0.19], [0, 0.12, -1.98]]}, {"site": "O2", "mean": -2.08, "tensor": [[-2.14, 0, 0.2], [0, -2.11, 0], [0.27, 0, -1.98]]}], "infrared_active_frequencies_cm-1": [120, 135, 154, 163, 167, 215, 286, 290, 292, 347, 368, 379, 388, 406, 472, 481, 517, 566, 590, 644], "permittivity_that_each_adds": [0.07, 0.25, 0.0, 0.21, 0.42, 0.02, 0.1, 0.12, 0.04, 0.06, 0.87, 0.0, 0.97, 1.63, 0.08, 0.02, 0.38, 0.23, 0.02, 0.03], "other_optical_frequencies_cm-1": [116, 164, 168, 173, 219, 309, 320, 351, 390, 393, 411, 448, 449, 489, 513, 521, 540, 613, 655], "highest_polar_longitudinal_frequency_cm-1": 667}, "structure": {"cell": {"a": 5.98, "b": 6.229, "c": 8.556}, "sites": [["Zn", "4e", 0, 0.25, 0.6385], ["Ni", "4c", 0.25, 0.25, 0.25], ["Sn", "4a", 0, 0, 0], ["O", "8h", 0, 0.0183, 0.2373], ["O", "8i", 0.2336, 0.25, 0.0042]], "relaxed_in": "r²SCAN+U (U = 2.4 eV on Ni)", "starting_structure": "a calculated one from the Alexandria database"}, "ground_state": {"method": "r²SCAN+U", "program": "dft", "energy_above_hull_meV_per_atom": 7, "magnetic_order": "antiferromagnetic"}, "notes_on_the_results": {"notes": ["Perturbation theory here doesn't take r²SCAN with spin, so the electronic permittivity is PBEsol+U's, on the same structure. HSE06 gave no electronic permittivity. The response to a field didn't converge with the k-points of our usual mesh, and no finer one was run. So PBEsol stood in for HSE06, with a U of 6.2 eV on Ni. In our tests PBEsol+U's value was 8 to 34% above HSE06's in seven magnets, and 81% in one with a narrow gap, so it doesn't compare well with another crystal's in HSE06.", "Of the 5.52 that the ions add to the mean permittivity, 1.63 comes from the vibration at 406 cm⁻¹ (kinetic energy 78% O and 10% Ni), 0.97 from that at 388 cm⁻¹ (78% O and 18% Sn) and 0.87 from that at 368 cm⁻¹ (73% O and 22% Ni). The lowest vibration that adds 0.1 or more is at 135 cm⁻¹ (68% Ni, 16% Sn and 12% O), and adds 0.25. The polar vibrations' mean frequency, weighted by what each adds and taken over inverse squares, is 286 cm⁻¹. That leaves out those under 135 cm⁻¹, which together add only 0.07.", "The lowest optical vibration's kinetic energy is 76% Sn and 16% Ni, and the highest one's 100% O.", "The structure's symmetry forbids piezoelectricity.", "For comparison, the crystal was relaxed again and calculated wholly in PBEsol, with a U of 6.2 eV on Ni. Its volume there is the same. Its gap on the k-mesh is then 1.14 eV. That gives a mean electronic permittivity of 4.59 and a static one of 10.3, with the lowest vibration at 111 cm⁻¹. That relaxation, and any run in PBEsol with phonons or Berry phases, count in this record's times, but not in its values.", "A separate calculation in HSE06, on the structure that is given, and free to go on to a finer k-mesh, gave a mean electronic permittivity of 3.91.", "The remaining notes are on the crystal's structure and ground state.", "The crystal lies 7 meV per atom above another structure of this formula, one built by analogy with a form of ZnNiGeO₄, in space group P4_122."]}, "run_times": {"this_property": ["r²SCAN+U finite-difference Γ-point phonons with their ground state (28 atoms, 72 k-points, spin-polarised): 6.7 min on 16 vCPUs (AMD EPYC).", "r²SCAN+U single point with Berry-phase polarisation, 16 runs (28 atoms, 100 k-points, spin-polarised): 16 to 61 s each on 16 vCPUs (AMD EPYC), summing to 11 min.", "HSE06 single point (28 atoms, 18 k-points, spin-polarised): 41 s on 16 vCPUs (AMD EPYC).", "HSE06 DFPT permittivity and Born charges with their ground state (28 atoms, 18 k-points, spin-polarised): 25 min on 32 vCPUs (AMD EPYC).", "PBEsol+U single point (28 atoms, 36 k-points, spin-polarised): 21 s on 4 vCPUs (AMD EPYC).", "PBEsol+U single point, 2 runs (28 atoms, 144 k-points, spin-polarised): 16 to 17 s each on 16 vCPUs (AMD EPYC).", "PBEsol+U single point with band energies, 4 runs (28 atoms, 144 k-points, spin-polarised): from 9 s (bands at 4 k-points) to 36 s (bands at 72 k-points) on 16 vCPUs (AMD EPYC), summing to 94 s.", "PBEsol+U DFPT permittivity and Born charges with their ground state (28 atoms, 72 k-points, further k-points of its own for the field's response, spin-polarised): 2.3 min on 16 vCPUs (AMD EPYC).", "PBEsol+U relaxation (28 atoms, 36 k-points, spin-polarised, 5 steps): 14 s on 16 vCPUs (AMD EPYC).", "PBEsol+U DFPT Γ-point phonons, permittivity and Born charges with their ground state (28 atoms, 72 k-points, further k-points of its own for the field's response, spin-polarised): 4.9 min on 16 vCPUs (AMD EPYC).", "Together these used 21 vCPU-hours."]}}